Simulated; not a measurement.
{"series": "Scattering at the faces of PdSi (MnP type), flat and bare", "what_changes": "the face", "about": "These values are gathered from the members' own records, and the series may have further members that aren't given here. A pair of members is compared in the methods that have both. The methods disagree on it if two put it in opposite orders, each by more than any stated margin, and it's otherwise too close to tell if one is within that margin. Signs are counted likewise. A percentage is null where the mean size is within the margin. Agreement between methods doesn't show that they're right.", "quantities": [{"quantity": "drift_lost", "methods_and_checks": ["Plane-wave PAW DFT in the DFT code gave the probabilities with which the face reflects each Bloch state at the Fermi level of a half-infinite crystal into each other one. Boltzmann's equation then gave what that costs a current along the face, with the crystal's own band velocities and one mean free path for all states. Nothing is fitted. Each face is flat, and was relaxed in r²SCAN in its smallest repeat. All methods share those structures. Faces and their endings were chosen by their geometry, and not by their energies. drift_lost is 0 for a face that keeps every electron's velocity along it, and 1 for a diffuse one, and it passes 1 where electrons are turned back. One minus it is the specularity that gives a thick film the same resistivity under Fuchs' boundary condition on this crystal's own Fermi surface. That isn't the one that the free-electron formula would fit, nor the share that keeps its wavevector. The added resistivity times the thickness is for one such face on a film that is much thicker than the mean free path, and doesn't depend on that path. Both are means over the current's directions in the face, unless one is named. A point defect's cross-section is the rise in drift_lost over the flat bare face's, times the area for each defect. The atoms are frozen. Left out are roughness on scales beyond the cell, any conduction by surface states or by a covering layer itself, collisions while an electron lingers at the face, and a thin film's own quantised bands. This method missed its lab check. The main method differed from 14 measured rises in resistivity of thin single-crystal films, of 6 elemental metals, by a factor of 1.8 on average (all too low), with a guessed roughness or cover and the other face diffuse. In the one magnet it was over fourfold too low. It differed from 12 measured effects of covering or roughening a face by a factor of 2.0 on average, and on differences between one metal's covers did hardly better than predicting none. Nearly all of those measurements are from one laboratory. No compound has a firm check. Earlier calculations of scattering at faces missed too. For adsorbates in eight small cells, a cutoff of 570 eV, a thicker slab and a denser self-consistent mesh each moved drift_lost by at most 1.5%, four times the summed k-points by at most 3% (but one bare face's by 7%), and a deeper and finer relaxation by at most 6%. Cells 1.5 times as wide moved it by at most 3% for four rough faces and by +13% for an oxidised one, and raised four lone adsorbates' cross-sections by 0 to 23%. A smearing of 0.2 eV can itself change a face's reflections. Quantum wave packets, in tight-binding models fitted to DFT, were run on wide unrelaxed films 4 to 10 nm thick, with a lifetime of 15 fs. Their rise over the bulk's resistivity was the following multiple of this model's for the same finite film: 1.07 to 1.4 for rough Cu(111) and Cu(100), 1.4 to 1.6 for rough Rh(111), 1.6 to 2.4 for rough Mo(100), 0.8 to 0.9 for flat Cu(111), 1.2 to 1.3 for flat Rh(111), and 1.6 to 1.9 for flat Mo(100). On flat Cu(100) they gave a rise of 2 to 4%, where this model gives under 0.5%."], "members": [{"member": "PdSi(001), ending in Si that lies 0.73 Å above the next layer, of Pd", "r²SCAN": 0.216, "PBEsol": 0.226, "LAK": 0.205}, {"member": "PdSi(010)", "r²SCAN": 0.465, "PBEsol": 0.448, "LAK": 0.5}], "agreement": {"margin": 0.02, "all methods": {"on_each_member's_sign": {"agree": 2, "disagree": 0}, "on_each_pair's_order": {"agree": 1, "disagree": 0}}, "PBEsol against r²SCAN": {"on_each_member's_sign": {"agree": 2, "disagree": 0}, "on_each_pair's_order": {"agree": 1, "disagree": 0}, "mean_difference": -0.0035, "mean_absolute_difference_as_percent_of_the_mean_size": 4.0, "mean_absolute_difference_in_changes_between_members_as_percent_of_their_mean_size": 10.8}, "LAK against r²SCAN": {"on_each_member's_sign": {"agree": 2, "disagree": 0}, "on_each_pair's_order": {"agree": 1, "disagree": 0}, "mean_difference": 0.012, "mean_absolute_difference_as_percent_of_the_mean_size": 6.8, "mean_absolute_difference_in_changes_between_members_as_percent_of_their_mean_size": 18.5}}}, {"quantity": "one face's added resistivity times the film's thickness, in µΩ cm nm", "methods_and_checks": ["Plane-wave PAW DFT in the DFT code gave the probabilities with which the face reflects each Bloch state at the Fermi level of a half-infinite crystal into each other one. Boltzmann's equation then gave what that costs a current along the face, with the crystal's own band velocities and one mean free path for all states. Nothing is fitted. Each face is flat, and was relaxed in r²SCAN in its smallest repeat. All methods share those structures. Faces and their endings were chosen by their geometry, and not by their energies. drift_lost is 0 for a face that keeps every electron's velocity along it, and 1 for a diffuse one, and it passes 1 where electrons are turned back. One minus it is the specularity that gives a thick film the same resistivity under Fuchs' boundary condition on this crystal's own Fermi surface. That isn't the one that the free-electron formula would fit, nor the share that keeps its wavevector. The added resistivity times the thickness is for one such face on a film that is much thicker than the mean free path, and doesn't depend on that path. Both are means over the current's directions in the face, unless one is named. A point defect's cross-section is the rise in drift_lost over the flat bare face's, times the area for each defect. The atoms are frozen. Left out are roughness on scales beyond the cell, any conduction by surface states or by a covering layer itself, collisions while an electron lingers at the face, and a thin film's own quantised bands. This method missed its lab check. The main method differed from 14 measured rises in resistivity of thin single-crystal films, of 6 elemental metals, by a factor of 1.8 on average (all too low), with a guessed roughness or cover and the other face diffuse. In the one magnet it was over fourfold too low. It differed from 12 measured effects of covering or roughening a face by a factor of 2.0 on average, and on differences between one metal's covers did hardly better than predicting none. Nearly all of those measurements are from one laboratory. No compound has a firm check. Earlier calculations of scattering at faces missed too. For adsorbates in eight small cells, a cutoff of 570 eV, a thicker slab and a denser self-consistent mesh each moved drift_lost by at most 1.5%, four times the summed k-points by at most 3% (but one bare face's by 7%), and a deeper and finer relaxation by at most 6%. Cells 1.5 times as wide moved it by at most 3% for four rough faces and by +13% for an oxidised one, and raised four lone adsorbates' cross-sections by 0 to 23%. A smearing of 0.2 eV can itself change a face's reflections. Quantum wave packets, in tight-binding models fitted to DFT, were run on wide unrelaxed films 4 to 10 nm thick, with a lifetime of 15 fs. Their rise over the bulk's resistivity was the following multiple of this model's for the same finite film: 1.07 to 1.4 for rough Cu(111) and Cu(100), 1.4 to 1.6 for rough Rh(111), 1.6 to 2.4 for rough Mo(100), 0.8 to 0.9 for flat Cu(111), 1.2 to 1.3 for flat Rh(111), and 1.6 to 1.9 for flat Mo(100). On flat Cu(100) they gave a rise of 2 to 4%, where this model gives under 0.5%."], "members": [{"member": "PdSi(001), ending in Si that lies 0.73 Å above the next layer, of Pd", "r²SCAN": 4.35, "PBEsol": 4.58, "LAK": 4.08}, {"member": "PdSi(010)", "r²SCAN": 10.68, "PBEsol": 10.49, "LAK": 11.32}], "agreement": {"margin": 0.3, "all methods": {"on_each_member's_sign": {"agree": 2, "disagree": 0}, "on_each_pair's_order": {"agree": 1, "disagree": 0}}, "PBEsol against r²SCAN": {"on_each_member's_sign": {"agree": 2, "disagree": 0}, "on_each_pair's_order": {"agree": 1, "disagree": 0}, "mean_difference": 0.02, "mean_absolute_difference_as_percent_of_the_mean_size": 2.8, "mean_absolute_difference_in_changes_between_members_as_percent_of_their_mean_size": 6.6}, "LAK against r²SCAN": {"on_each_member's_sign": {"agree": 2, "disagree": 0}, "on_each_pair's_order": {"agree": 1, "disagree": 0}, "mean_difference": 0.185, "mean_absolute_difference_as_percent_of_the_mean_size": 6.1, "mean_absolute_difference_in_changes_between_members_as_percent_of_their_mean_size": 14.4}}}]}